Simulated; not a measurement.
{"formula": "Se2F", "space_group": "P1", "property": "second-order optical susceptibility", "method": {"name": "r²SCAN perturbation theory to third order, for the electrons at low frequency with the ions held, on the structure from r²SCAN+rVV10", "program": "The DFT code, with our own scripts for the figures over directions", "known_error": "In our tests on CdTe, ZnGeP₂, GaAs and ZnO, whose gaps in r²SCAN are under 1.5 eV, the largest entries were 1.2, 1.2, 1.35 and 3.2 times those measured with infrared light (ZnO's by Zu et al., arXiv:2304.14532), and a smaller entry was far rougher."}, "notes": ["The response has local fields but no excitons, and keeps r²SCAN's own gap, which is about 1.3 eV on its k-mesh, though a mesh can miss the band edges.", "d is half of χ⁽²⁾, in Voigt's notation with x along a and y in the plane of a and b. Symmetry, and Kleinman's at low frequency, gives the entries that aren't listed, and all change sign in the inverted crystal.", "A powder's d is Kurtz and Perry's root mean square over orientations, which ignores phase matching. The largest d is a size, without its sign.", "A direction in square brackets is a lattice vector's.", "The remaining notes are on the crystal's structure and ground state.", "The gap in r²SCAN+rVV10 is typically 20 to 30% too narrow, by our tests."], "caution": "The crystal's structure or ground state is in some doubt; see the notes after the results.", "values": {"powder_d_pm_per_V": 35.8, "largest_d_with_pump_and_harmonic_polarised_alike_pm_per_V": 71.3, "light_polarised_for_that_d": "along [2 −1 −1]", "d_pm_per_V": {"d33": -40.3, "d31": 37.9, "d11": -35.2, "d16": 20.1, "d32": -14.5, "d13": -9.81, "d23": -9.25, "d22": 5.35, "d12": 4.94, "d14": -0.99}, "refractive_indices_for_light_polarised": {"at θ = 69° from z and φ = −94° from x": 1.988, "at θ = 77° from z and φ = 1° from x": 2.478, "at θ = 26° from z and φ = 121° from x": 3.409}, "miller_ratio_pm_per_V": 0.148}, "structure": {"cell": {"a": 4.724, "b": 5.588, "c": 6.202, "alpha": 113.95, "beta": 93.83, "gamma": 113.12}, "sites": [["Se", "1a", 0, 0, 0], ["Se", "1a", 0.1832, 0.7511, 0.6529], ["Se", "1a", 0.4754, 0.425, 0.17], ["Se", "1a", 0.7192, 0.2898, 0.4247], ["F", "1a", 0.2853, 0.5592, 0.8175], ["F", "1a", 1.0333, 0.8986, 0.4697]], "relaxed_in": "r²SCAN+rVV10", "starting_structure": "a calculated one from the Alexandria database"}, "ground_state": {"method": "r²SCAN+rVV10", "program": "dft", "energy_above_hull_meV_per_atom": 96, "magnetic_order": "none"}, "notes_on_the_results": {"notes": ["Miller's ratio is the powder's d over the cube of the mean linear susceptibility. The run bounds its own numerical error at 0.61 pm/V in an entry of d.", "The remaining notes are on the crystal's structure and ground state.", "The crystal's relaxation moved far from the starting structure."]}, "run_times": {"this_property": ["r²SCAN DFPT Raman tensors and χ⁽²⁾ with their ground state (6 atoms, 80 k-points, 720-point k-mesh for the density and further k-points of its own for the field's response): 12 min on 16 vCPUs (Intel Xeon)."]}}